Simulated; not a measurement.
{"formula": "AgGaTe2", "space_group": "P-4m2", "property": "electric field gradients and quadrupole couplings", "method": {"name": "r²SCAN+rVV10", "program": "dft", "known_error": "In our tests on 74 crystals, 83 quadrupole couplings of various elements lay typically 10% from the measured ones, and within 25% four times in five, though small ones can be far off."}, "notes": ["The gradients are for atoms at rest. Vzz is the tensor's principal value of largest size. A coupling is the size of eQVzz/h, for the isotope's tabulated quadrupole moment Q (Stone, IAEA, INDC(NDS)-0833, 2021).", "Spin–orbit coupling is left out, which can move the gradients at and beside Te. In our tests it moved some heavy elements' by next to nothing, and Bi's in Bi₂Se₃ by over half.", "The remaining notes are on the crystal's structure and ground state.", "r²SCAN+rVV10 puts Cu's and Ag's filled d levels too high, so such a compound's gap is typically 0.6 to 1.1 eV too narrow, and can close."], "structure": {"cell": {"a": 4.306, "c": 6.51}, "sites": [["Ag", "1a", 0, 0, 0], ["Ga", "1c", 0.5, 0.5, 0.5], ["Te", "2g", 0, 0.5, 0.262]], "relaxed_in": "r²SCAN+rVV10", "starting_structure": "a calculated one from the Materials Project"}, "values": {"sites": {"Ag": {"Vzz_1e21_V_per_m2": -4.01, "asymmetry": 0.0}, "Ga": {"Vzz_1e21_V_per_m2": 0.84, "asymmetry": 0.0, "Vzz_axis": "along c", "isotope": "69Ga", "quadrupole_coupling_size_MHz": 3.49, "highest_NQR_line_MHz": 1.75}, "Te": {"Vzz_1e21_V_per_m2": -35.7, "asymmetry": 0.64}}}, "ground_state": {"method": "r²SCAN+rVV10", "program": "dft", "energy_above_hull_meV_per_atom": 32, "magnetic_order": "none"}, "notes_on_the_results": {"notes": ["By Löwdin's projections, Ga's p orbital along the axis of Vzz holds 0.60 electrons, and the two across it 0.63 each on average. These counts move charge from anions to cations, so they compare only between sites with like neighbours, and to about 0.03 electron. In our tests an imbalance of under 0.2 electron followed the gradient poorly.", "The remaining notes are on the crystal's structure and ground state.", "The crystal lies 32 meV per atom above another structure of this formula, a measured one (COD 1509354) in space group I-42d."]}, "run_times": {"this_property": ["r²SCAN+rVV10 single point with electric field gradients, 2 runs (4 atoms): 13 s (3,200 k-points) and 21 s (8,112 k-points) on 16 vCPUs (AMD EPYC).", "r²SCAN+rVV10 single point (4 atoms, 1,694 k-points): 26 s on 4 vCPUs (AMD EPYC).", "Together these used 11 vCPU-minutes."]}}